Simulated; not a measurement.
{"material": "CaSi on InP(001)", "family": "semiconductors under one contact", "design": {"semiconductor": "InP", "face": "(001)", "contact": "CaSi"}, "name": "CaSi on InP(001)", "semiconductor": "InP", "semiconductor_face": "(001)", "contact": "CaSi", "contact_structure": "CrB type", "contact_space_group": "Cmcm", "spin": "none, so any magnetic order is left out", "terminating_element": null, "segregated_element": null, "method": "Periodic cells of alternating semiconductor and contact, each with two interfaces and its own orientation of the contact, which takes the strain. The learned potential PET-MAD chose each cell's endings and arrangement. Our DFT code then relaxed all but the semiconductor's middle in r²SCAN (PAW, 480 eV). A barrier joins r²SCAN's Fermi level to the bulk's HSE06 band edges through the electrostatic potential in that middle, with spin–orbit coupling in the valence edge. It and the interface energy are means of the cell's two interfaces. The interface energy is against the bulk semiconductor and the strained contact, whose strain energy is the learned potential's, at the chemical potentials given, and against the pure element for any added atoms. A relaxation has settled once its forces are under 0.12 eV/Å and the next step promises under 0.03 eV, or once they are under 0.35 eV/Å and two steps have gained under 0.03 eV.", "check_against_measurements": {"summary": "The calculated electron barriers were compared with 84 published values, for cleanly laid metals and a few silicides on 16 semiconductors, and their difference between two semiconductors under one contact was 0.42 eV off (root mean square), or 0.38 eV without two partly finished cases. Diamond, SiC, GaN and ZnO were then set aside, as their barriers had been 0.6 to 1.2 eV off in separate checks of changing the contact, and on the other eleven it was 0.30 eV off, against 0.58 eV for predicting none, with barriers that were 0.16 eV too low on average, and nearly 0.4 eV on ZnS, ZnTe and CdTe. The difference between two contacts on one III–V crystal was worse than predicting none, and so was that between two nitrides or other such compounds on Si or Ge. On Ge, counting a later comparison, six of the seven contacts that were calculated under 0.35 eV measure 0.49 to 0.60. The ordered alloys, InAs, GaSb, AlSb, AlP, BP, BAs, BeTe, CdSe, the polar faces of CdS, compound contacts on any of these but Si and Ge, hole barriers, interface energies and the effect of changing the face are unchecked.", "properties": {"electron barrier": {"bar": "missed, with an error in a change of 0.42 eV, against a bar of 0.40 and 1.50 for predicting no change, once two partly finished cases are counted", "least_change_taken_as_resolved": "0.45 eV"}}, "failed": {"a barrier's change between two contacts on one III–V crystal": "an error in a change of 0.22 eV, against a bar of 0.40 and 0.17 for predicting no change", "a barrier's change between two nitrides or other such compounds on Si or Ge": "an error in a change of 0.36 eV, against a bar of 0.40 and 0.26 for predicting no change"}}, "notes": ["every interface is clean and at 0 K; the search lets the outer 3 to 4 Å of each crystal mix, which for a reactive metal can take up most or all of the contact, as that may be only 11 Å thick", "the search is short and can miss the lowest arrangement, and the barriers have no image lowering or band bending", "the k-mesh is shifted to leave out the zone's centre, so states at a band's very edge aren't sampled; a negative barrier means that the Fermi level lies in the band, and its size is rough", "VASP supplied the band edges' small steps from the k-mesh to the true extrema, and the spin–orbit shift"], "caution": "Some of these results are doubtful; see the notes after them.", "electron_barrier_eV": 0.12, "hole_barrier_eV": 1.21, "hse06_band_gap_eV": 1.34, "interface_energy_J_per_m2": -0.46, "values_are": "means over the cells", "cells_without_a_result": 0, "barrier_standard_error_eV": 0.08, "barrier_standard_error_is": "from the 0.14 eV by which such a contact's cells usually scatter", "chemical_potentials_against_the_elements_eV": {"In": -0.38, "P": -0.38, "Ca": -0.61, "Si": -0.61}, "cells": [{"contact_face": "(110)", "contact_strains_percent": [1.6, 0.9], "area_angstrom2": 69.7, "formula": "Ca27In32P35Si18", "electron_barrier_eV": 0.17, "hole_barrier_eV": 1.16, "interface_energy_J_per_m2": -0.49, "k_mesh": [4, 2, 1], "largest_force_eV_per_angstrom": 0.118, "relaxation_settled": true, "thickest_mixed_layer_angstrom": 3.3, "contact_atoms": 45, "contact_atoms_over_3.6_angstrom_from_the_semiconductors": 30, "structure_from_the_learned_potential": {"lattice_angstrom": [[4.174, 4.174, 0.0], [-8.349, 8.349, 0.0], [-0.119, 2.056, 40.441]], "species": ["Si", "Si", "Si", "Si", "Si", "Si", "Ca", "Ca", "Ca", "Ca", "Ca", "Ca", "P", "P", "P", "In", "In", "Ca", "In", "In", "P", "P", "P", "P", "In", "In", "In", "In", "P", "P", "P", "P", "In", "In", "In", "In", "P", "P", "P", "P", "In", "In", "In", "In", "P", "P", "P", "P", "In", "In", "In", "In", "P", "P", "P", "P", "In", "In", "In", "In", "P", "P", "P", "P", "In", "In", "In", "In", "P", "P", "P", "P", "In", "Ca", "In", "In", "In", "P", "Ca", "P", "P", "P", "Ca", "Ca", "Ca", "Ca", "Ca", "Ca", "Si", "Si", "Si", "Si", "Si", "Si", "Ca", "Ca", "Ca", "Ca", "Ca", "Ca", "Si", "Si", "Si", "Si", "Si", "Si", "Ca", "Ca", "Ca", "Ca", "Ca", "Ca"], "cartesian_positions_angstrom": [[1.467, 6.403, -16.167], [-4.012, 11.961, -16.079], [-1.258, 9.197, -16.038], [1.971, 4.108, -15.473], [-0.84, 6.84, -15.382], [-3.569, 9.633, -15.37], [-0.092, 2.0, -14.463], [-2.966, 4.731, -14.309], [-5.642, 7.575, -14.178], [-4.757, 11.317, -13.111], [0.566, 5.326, -13.023], [-2.19, 8.304, -12.958], [-1.551, 3.172, -12.516], [-6.789, 9.445, -12.39], [-4.227, 6.171, -11.911], [-3.545, 3.712, -11.055], [-2.343, 10.531, -10.37], [-0.301, 2.086, -10.294], [-5.343, 10.104, -10.304], [-1.868, 6.423, -10.214], [2.121, 4.079, -9.251], [-2.1, 4.211, -8.914], [-6.244, 8.307, -8.763], [-2.108, 8.48, -8.761], [4.044, 4.143, -7.427], [0.175, 4.186, -7.468], [0.027, 8.383, -7.348], [-4.169, 8.32, -7.269], [-0.014, 2.09, -5.975], [0.02, 6.24, -5.955], [-4.166, 6.24, -5.847], [-4.188, 10.46, -5.899], [-2.087, 10.436, -4.428], [-6.262, 10.436, -4.428], [2.087, 6.262, -4.428], [-2.087, 6.262, -4.428], [-6.262, 8.349, -2.952], [2.087, 4.174, -2.952], [-2.087, 4.174, -2.952], [-2.087, 8.349, -2.952], [0.0, 8.349, -1.476], [-4.174, 8.349, -1.476], [4.174, 4.174, -1.476], [0.0, 4.174, -1.476], [-4.174, 6.262, 0.0], [-4.174, 10.436, 0.0], [0.0, 2.087, 0.0], [0.0, 6.262, 0.0], [2.087, 6.262, 1.476], [-2.087, 6.262, 1.476], [-2.087, 10.436, 1.476], [2.087, 2.087, 1.476], [-2.087, 4.174, 2.952], [-2.087, 8.349, 2.952], [-6.262, 8.349, 2.952], [2.087, 4.174, 2.952], [4.174, 4.174, 4.428], [0.0, 4.174, 4.428], [0.0, 8.349, 4.428], [-4.174, 8.349, 4.428], [-0.006, 2.101, 5.933], [-0.014, 6.24, 5.96], [-4.141, 6.262, 5.905], [-4.181, 10.438, 5.909], [-2.048, 10.456, 7.313], [2.076, 1.96, 7.363], [2.089, 6.276, 7.392], [-2.109, 6.222, 7.44], [-2.389, 8.389, 8.769], [2.356, 4.146, 8.88], [-2.19, 4.126, 8.992], [-6.242, 8.281, 9.028], [0.227, 4.32, 10.13], [-4.179, 10.0, 10.14], [-0.527, 8.332, 10.343], [0.114, 0.563, 10.572], [-5.162, 7.487, 11.714], [-0.379, 6.158, 11.719], [-2.193, 3.538, 11.823], [0.432, 2.521, 12.04], [-3.514, 11.509, 12.591], [-4.416, 5.194, 12.796], [-2.421, 7.258, 13.509], [-5.557, 9.992, 13.645], [0.336, 4.601, 13.907], [-0.342, 1.077, 14.68], [-6.006, 6.578, 14.846], [-3.308, 3.919, 15.109], [-3.913, 8.699, 15.968], [-1.17, 5.947, 16.086], [1.684, 3.144, 16.08], [-6.286, 9.11, 16.592], [-0.704, 3.546, 16.609], [-3.514, 6.397, 16.692], [-1.439, 8.462, 17.885], [-4.182, 11.224, 17.834], [1.397, 5.65, 17.84], [-4.748, 7.91, 19.01], [0.843, 2.324, 19.001], [-1.955, 5.12, 19.01], [-2.654, 9.998, 20.22], [2.935, 4.421, 20.212], [0.13, 7.201, 20.197], [-2.229, 7.639, 20.815], [-5.008, 10.408, 20.812], [0.565, 4.841, 20.789], [-4.324, 5.55, 22.009], [-7.078, 8.323, 22.025], [-1.528, 2.76, 21.997], [-3.462, 9.181, 23.204], [2.139, 3.612, 23.168], [-0.687, 6.4, 23.144]]}, "structure_relaxed_in_r2scan": {"lattice_angstrom": [[4.174, 4.174, 0.0], [-8.349, 8.349, 0.0], [-0.046, 2.265, 40.604]], "species": ["Si", "Si", "Si", "Si", "Si", "Si", "Ca", "Ca", "Ca", "Ca", "Ca", "Ca", "P", "P", "P", "In", "In", "Ca", "In", "In", "P", "P", "P", "P", "In", "In", "In", "In", "P", "P", "P", "P", "In", "In", "In", "In", "P", "P", "P", "P", "In", "In", "In", "In", "P", "P", "P", "P", "In", "In", "In", "In", "P", "P", "P", "P", "In", "In", "In", "In", "P", "P", "P", "P", "In", "In", "In", "In", "P", "P", "P", "P", "In", "Ca", "In", "In", "In", "P", "Ca", "P", "P", "P", "Ca", "Ca", "Ca", "Ca", "Ca", "Ca", "Si", "Si", "Si", "Si", "Si", "Si", "Ca", "Ca", "Ca", "Ca", "Ca", "Ca", "Si", "Si", "Si", "Si", "Si", "Si", "Ca", "Ca", "Ca", "Ca", "Ca", "Ca"], "cartesian_positions_angstrom": [[1.674, 6.269, -16.123], [-3.854, 11.802, -16.029], [-1.064, 9.066, -15.982], [2.158, 3.98, -15.406], [-0.607, 6.731, -15.335], [-3.375, 9.492, -15.334], [0.095, 1.858, -14.362], [-2.738, 4.648, -14.214], [-5.445, 7.442, -13.983], [-4.573, 11.117, -13.014], [0.751, 5.204, -12.89], [-1.92, 8.223, -12.874], [-1.364, 3.067, -12.442], [-6.677, 9.3, -12.304], [-3.831, 6.136, -11.888], [-3.406, 3.605, -10.984], [-2.292, 10.648, -10.666], [-0.199, 1.992, -10.173], [-5.265, 10.191, -10.158], [-1.8, 6.393, -10.144], [2.072, 4.142, -9.141], [-2.046, 4.197, -8.839], [-6.264, 8.267, -8.799], [-2.076, 8.568, -8.864], [4.079, 4.099, -7.404], [0.165, 4.204, -7.399], [0.004, 8.411, -7.378], [-4.145, 8.298, -7.364], [-0.006, 2.07, -5.95], [0.008, 6.283, -5.922], [-4.163, 6.262, -5.853], [-4.187, 10.404, -5.893], [-2.087, 10.436, -4.428], [-6.262, 10.436, -4.428], [2.087, 6.262, -4.428], [-2.087, 6.262, -4.428], [-6.262, 8.349, -2.952], [2.087, 4.174, -2.952], [-2.087, 4.174, -2.952], [-2.087, 8.349, -2.952], [0.0, 8.349, -1.476], [-4.174, 8.349, -1.476], [4.174, 4.174, -1.476], [0.0, 4.174, -1.476], [-4.174, 6.262, 0.0], [-4.174, 10.436, 0.0], [0.0, 2.087, 0.0], [0.0, 6.262, 0.0], [2.087, 6.262, 1.476], [-2.087, 6.262, 1.476], [-2.087, 10.436, 1.476], [2.087, 2.087, 1.476], [-2.087, 4.174, 2.952], [-2.087, 8.349, 2.952], [-6.262, 8.349, 2.952], [2.087, 4.174, 2.952], [4.174, 4.174, 4.428], [0.0, 4.174, 4.428], [0.0, 8.349, 4.428], [-4.174, 8.349, 4.428], [0.006, 2.101, 5.92], [0.033, 6.234, 5.931], [-4.172, 6.255, 5.876], [-4.199, 10.458, 5.9], [-2.082, 10.491, 7.345], [2.076, 2.025, 7.416], [2.126, 6.242, 7.441], [-2.088, 6.144, 7.358], [-2.411, 8.298, 8.599], [2.337, 4.149, 8.991], [-2.153, 4.114, 8.971], [-6.212, 8.373, 9.014], [0.182, 4.367, 10.245], [-4.004, 9.698, 10.303], [-0.532, 8.591, 10.157], [0.192, 0.464, 10.67], [-4.855, 6.913, 11.758], [-0.405, 6.306, 11.747], [-2.378, 3.862, 11.923], [0.197, 2.483, 12.186], [-3.368, 11.393, 12.696], [-4.191, 5.158, 13.636], [-2.23, 7.328, 13.777], [-5.496, 9.805, 13.621], [0.451, 4.652, 13.915], [-0.205, 1.006, 14.828], [-5.9, 6.611, 15.1], [-3.056, 3.847, 15.583], [-3.757, 8.692, 16.231], [-0.94, 5.928, 16.346], [1.903, 3.188, 16.164], [-6.106, 9.161, 16.763], [-0.416, 3.563, 16.823], [-3.252, 6.449, 17.034], [-1.237, 8.5, 18.123], [-3.982, 11.245, 18.03], [1.66, 5.64, 18.042], [-4.544, 7.948, 19.23], [1.063, 2.345, 19.202], [-1.714, 5.147, 19.247], [-2.45, 10.021, 20.449], [3.154, 4.441, 20.419], [0.369, 7.237, 20.422], [-1.973, 7.69, 21.064], [-4.782, 10.452, 21.048], [0.808, 4.886, 21.018], [-4.071, 5.608, 22.235], [-6.838, 8.374, 22.247], [-1.282, 2.803, 22.223], [-3.205, 9.246, 23.447], [2.382, 3.659, 23.428], [-0.423, 6.47, 23.391]]}}, {"contact_face": "(001)", "contact_strains_percent": [2.1, -6.4], "area_angstrom2": 69.7, "formula": "Ca27In32P36Si20", "electron_barrier_eV": 0.2, "hole_barrier_eV": 1.13, "interface_energy_J_per_m2": -0.56, "rough_electron_barriers_at_the_semiconductors_upper_and_lower_faces_from_the_field_in_its_middle_eV": [0.27, 0.14], "k_mesh": [4, 2, 1], "largest_force_eV_per_angstrom": 0.064, "relaxation_settled": true, "thickest_mixed_layer_angstrom": 4.0, "contact_atoms": 47, "contact_atoms_over_3.6_angstrom_from_the_semiconductors": 26, "structure_from_the_learned_potential": {"lattice_angstrom": [[4.174, 4.174, 0.0], [-8.349, 8.349, 0.0], [-2.826, 3.612, 40.904]], "species": ["Si", "Si", "Si", "Ca", "Ca", "Ca", "P", "Ca", "Ca", "Ca", "P", "Ca", "P", "P", "In", "In", "In", "In", "P", "P", "P", "P", "In", "In", "In", "In", "P", "P", "P", "P", "In", "In", "In", "In", "P", "P", "P", "P", "In", "In", "In", "In", "P", "P", "P", "P", "In", "In", "In", "In", "P", "P", "P", "P", "In", "In", "In", "In", "P", "P", "P", "P", "In", "In", "In", "In", "P", "P", "P", "P", "In", "Ca", "In", "In", "In", "Ca", "P", "P", "P", "Ca", "Si", "Ca", "Si", "Ca", "P", "Si", "Ca", "Si", "Ca", "Ca", "Si", "Si", "Si", "Si", "Ca", "Ca", "Ca", "Si", "Si", "Si", "Ca", "Ca", "Ca", "Si", "Si", "Si", "Ca", "Ca", "Ca", "Si", "Si", "Si", "Ca", "Ca", "Ca"], "cartesian_positions_angstrom": [[-5.837, 8.023, -15.512], [2.31, 4.98, -15.392], [-1.654, 6.392, -15.211], [-4.591, 10.724, -15.192], [-4.588, 5.197, -15.179], [-0.516, 3.575, -15.072], [0.633, 6.367, -14.467], [-3.092, 7.912, -12.86], [-6.78, 8.363, -12.759], [1.904, 4.449, -12.478], [-5.08, 5.837, -12.463], [-2.868, 4.116, -12.187], [-4.6, 10.404, -12.047], [-0.271, 2.364, -11.954], [-1.207, 6.345, -10.651], [-2.379, 10.256, -10.402], [1.8, 2.113, -10.264], [1.849, 6.312, -9.966], [-6.317, 8.259, -8.991], [-2.063, 8.249, -8.928], [-2.009, 4.389, -8.873], [2.124, 4.115, -8.741], [4.243, 4.109, -7.332], [-0.011, 4.196, -7.308], [0.026, 8.45, -7.427], [-4.164, 8.29, -7.474], [0.004, 2.056, -5.909], [0.011, 6.336, -5.924], [-4.188, 6.295, -5.898], [-4.172, 10.354, -5.925], [-2.087, 10.436, -4.428], [-6.262, 10.436, -4.428], [2.087, 6.262, -4.428], [-2.087, 6.262, -4.428], [-6.262, 8.349, -2.952], [2.087, 4.174, -2.952], [-2.087, 4.174, -2.952], [-2.087, 8.349, -2.952], [0.0, 8.349, -1.476], [-4.174, 8.349, -1.476], [4.174, 4.174, -1.476], [0.0, 4.174, -1.476], [-4.174, 6.262, 0.0], [-4.174, 10.436, 0.0], [0.0, 2.087, 0.0], [0.0, 6.262, 0.0], [2.087, 6.262, 1.476], [-2.087, 6.262, 1.476], [-2.087, 10.436, 1.476], [2.087, 2.087, 1.476], [-2.087, 4.174, 2.952], [-2.087, 8.349, 2.952], [-6.262, 8.349, 2.952], [2.087, 4.174, 2.952], [4.174, 4.174, 4.428], [0.0, 4.174, 4.428], [0.0, 8.349, 4.428], [-4.174, 8.349, 4.428], [-0.037, 2.084, 5.936], [0.047, 6.257, 5.925], [-4.171, 6.268, 5.918], [-4.186, 10.435, 5.885], [-2.131, 10.46, 7.352], [2.079, 2.091, 7.351], [2.087, 6.236, 7.486], [-2.041, 6.361, 7.341], [-5.997, 8.397, 8.844], [-2.322, 4.25, 8.901], [2.019, 4.083, 8.951], [-2.047, 8.4, 9.037], [-3.968, 12.21, 10.052], [-4.203, 6.532, 10.049], [-0.371, 4.35, 10.51], [-0.046, 7.322, 10.491], [-3.517, 9.49, 11.212], [2.001, 2.739, 11.675], [-0.718, 1.515, 11.921], [-5.534, 6.119, 12.68], [-2.118, 4.685, 12.928], [0.855, 5.889, 13.295], [-0.219, 8.534, 13.473], [-3.186, 7.429, 13.594], [-0.464, 3.083, 13.602], [-7.367, 8.317, 13.644], [-4.817, 9.972, 13.949], [-0.799, 7.422, 15.614], [-2.232, 10.036, 15.603], [-0.915, 1.742, 15.617], [1.896, 3.108, 15.646], [-2.161, 4.553, 15.738], [-5.114, 8.643, 15.786], [-0.354, 8.741, 17.652], [-0.41, 3.103, 17.63], [-4.596, 10.07, 17.676], [-3.21, 7.368, 17.644], [0.912, 5.962, 17.614], [-7.482, 8.718, 17.654], [-0.893, 7.346, 19.61], [-0.917, 1.764, 19.62], [-5.079, 8.737, 19.65], [-2.202, 4.51, 19.63], [1.951, 3.124, 19.632], [-2.208, 10.093, 19.618], [-0.411, 8.692, 21.578], [-0.392, 3.124, 21.58], [-4.54, 10.106, 21.612], [-3.276, 7.349, 21.599], [0.903, 5.958, 21.652], [-7.406, 8.772, 21.641], [-0.987, 7.329, 23.553], [-0.862, 1.836, 23.591], [-5.002, 8.766, 23.645], [-2.258, 4.532, 23.593], [2.049, 3.163, 23.634], [-2.189, 10.122, 23.556]]}, "structure_relaxed_in_r2scan": {"lattice_angstrom": [[4.174, 4.174, 0.0], [-8.349, 8.349, 0.0], [-2.847, 3.577, 40.935]], "species": ["Si", "Si", "Si", "Ca", "Ca", "Ca", "P", "Ca", "Ca", "Ca", "P", "Ca", "P", "P", "In", "In", "In", "In", "P", "P", "P", "P", "In", "In", "In", "In", "P", "P", "P", "P", "In", "In", "In", "In", "P", "P", "P", "P", "In", "In", "In", "In", "P", "P", "P", "P", "In", "In", "In", "In", "P", "P", "P", "P", "In", "In", "In", "In", "P", "P", "P", "P", "In", "In", "In", "In", "P", "P", "P", "P", "In", "Ca", "In", "In", "In", "Ca", "P", "P", "P", "Ca", "Si", "Ca", "Si", "Ca", "P", "Si", "Ca", "Si", "Ca", "Ca", "Si", "Si", "Si", "Si", "Ca", "Ca", "Ca", "Si", "Si", "Si", "Ca", "Ca", "Ca", "Si", "Si", "Si", "Ca", "Ca", "Ca", "Si", "Si", "Si", "Ca", "Ca", "Ca"], "cartesian_positions_angstrom": [[-5.858, 8.02, -15.521], [2.31, 4.955, -15.378], [-1.673, 6.382, -15.201], [-4.572, 10.715, -15.18], [-4.584, 5.198, -15.174], [-0.546, 3.565, -15.006], [0.636, 6.398, -14.499], [-3.069, 7.888, -12.804], [-6.778, 8.365, -12.76], [1.897, 4.459, -12.457], [-5.122, 5.848, -12.5], [-2.896, 4.138, -12.2], [-4.598, 10.402, -12.045], [-0.273, 2.385, -11.966], [-1.229, 6.304, -10.643], [-2.369, 10.26, -10.403], [1.788, 2.113, -10.276], [1.808, 6.336, -9.962], [-6.322, 8.264, -8.989], [-2.062, 8.229, -8.933], [-2.002, 4.395, -8.84], [2.115, 4.125, -8.751], [4.23, 4.107, -7.343], [-0.008, 4.187, -7.3], [0.019, 8.456, -7.427], [-4.162, 8.29, -7.483], [0.007, 2.053, -5.9], [0.01, 6.335, -5.914], [-4.187, 6.298, -5.892], [-4.17, 10.355, -5.925], [-2.087, 10.436, -4.428], [-6.262, 10.436, -4.428], [2.087, 6.262, -4.428], [-2.087, 6.262, -4.428], [-6.262, 8.349, -2.952], [2.087, 4.174, -2.952], [-2.087, 4.174, -2.952], [-2.087, 8.349, -2.952], [0.0, 8.349, -1.476], [-4.174, 8.349, -1.476], [4.174, 4.174, -1.476], [0.0, 4.174, -1.476], [-4.174, 6.262, 0.0], [-4.174, 10.436, 0.0], [0.0, 2.087, 0.0], [0.0, 6.262, 0.0], [2.087, 6.262, 1.476], [-2.087, 6.262, 1.476], [-2.087, 10.436, 1.476], [2.087, 2.087, 1.476], [-2.087, 4.174, 2.952], [-2.087, 8.349, 2.952], [-6.262, 8.349, 2.952], [2.087, 4.174, 2.952], [4.174, 4.174, 4.428], [0.0, 4.174, 4.428], [0.0, 8.349, 4.428], [-4.174, 8.349, 4.428], [-0.032, 2.091, 5.918], [0.066, 6.261, 5.911], [-4.147, 6.278, 5.901], [-4.181, 10.439, 5.867], [-2.11, 10.465, 7.329], [2.081, 2.112, 7.343], [2.111, 6.27, 7.501], [-2.02, 6.357, 7.345], [-6.008, 8.412, 8.831], [-2.278, 4.28, 8.915], [2.059, 4.11, 8.917], [-2.037, 8.433, 8.954], [-3.96, 12.121, 10.05], [-4.21, 6.546, 10.029], [-0.32, 4.374, 10.558], [-0.055, 7.352, 10.434], [-3.527, 9.404, 11.181], [1.98, 2.696, 11.663], [-0.707, 1.43, 11.972], [-5.547, 6.061, 12.719], [-2.172, 4.635, 12.932], [0.843, 5.856, 13.221], [-0.26, 8.447, 13.479], [-3.18, 7.394, 13.523], [-0.478, 3.059, 13.588], [-7.358, 8.291, 13.665], [-4.834, 9.988, 13.98], [-0.824, 7.41, 15.606], [-2.23, 10.01, 15.568], [-0.922, 1.728, 15.634], [1.873, 3.115, 15.629], [-2.181, 4.547, 15.712], [-5.11, 8.633, 15.785], [-0.395, 8.72, 17.667], [-0.429, 3.096, 17.64], [-4.63, 10.049, 17.685], [-3.21, 7.354, 17.647], [0.907, 5.957, 17.607], [-7.494, 8.704, 17.641], [-0.886, 7.35, 19.631], [-0.9, 1.763, 19.624], [-5.058, 8.734, 19.664], [-2.209, 4.507, 19.646], [1.944, 3.125, 19.639], [-2.216, 10.089, 19.632], [-0.426, 8.689, 21.6], [-0.409, 3.112, 21.604], [-4.563, 10.094, 21.636], [-3.271, 7.351, 21.638], [0.898, 5.954, 21.68], [-7.403, 8.766, 21.667], [-0.943, 7.322, 23.569], [-0.877, 1.823, 23.602], [-5.014, 8.763, 23.683], [-2.272, 4.535, 23.623], [2.028, 3.148, 23.661], [-2.192, 10.124, 23.597]]}}, {"contact_face": "(021)", "contact_strains_percent": [-0.3, -3.2], "area_angstrom2": 87.1, "formula": "Ca32In40P46Si24", "electron_barrier_eV": -0.0, "hole_barrier_eV": 1.34, "interface_energy_J_per_m2": -0.34, "rough_electron_barriers_at_the_semiconductors_upper_and_lower_faces_from_the_field_in_its_middle_eV": [-0.1, 0.1], "k_mesh": [4, 4, 1], "largest_force_eV_per_angstrom": 0.106, "relaxation_settled": true, "thickest_mixed_layer_angstrom": 3.2, "contact_atoms": 56, "contact_atoms_over_3.6_angstrom_from_the_semiconductors": 35, "structure_from_the_learned_potential": {"lattice_angstrom": [[4.174, 8.349, 0.0], [-8.349, 4.174, 0.0], [-3.152, -2.867, 40.518]], "species": ["Ca", "Ca", "Ca", "Si", "Si", "Si", "Si", "Si", "Si", "Ca", "Ca", "Ca", "Ca", "Ca", "Ca", "P", "P", "P", "P", "P", "P", "Ca", "In", "In", "In", "In", "In", "P", "P", "P", "P", "P", "In", "In", "In", "In", "In", "P", "P", "P", "P", "P", "In", "In", "In", "In", "In", "P", "P", "P", "P", "P", "In", "In", "In", "In", "In", "P", "P", "P", "P", "P", "In", "In", "In", "In", "In", "P", "P", "P", "P", "P", "In", "In", "In", "In", "In", "P", "P", "P", "P", "P", "In", "In", "In", "In", "In", "P", "P", "P", "P", "P", "Ca", "In", "In", "In", "In", "In", "P", "P", "P", "P", "P", "Ca", "Ca", "Ca", "Ca", "Ca", "Ca", "Si", "Si", "Si", "Si", "Si", "Si", "Ca", "Ca", "Ca", "Ca", "Ca", "Ca", "Si", "Si", "Si", "Si", "Si", "Si", "Ca", "Ca", "Ca", "Ca", "Ca", "Ca", "Si", "Si", "Si", "Si", "Si", "Si", "Ca", "Ca", "Ca"], "cartesian_positions_angstrom": [[-5.594, 4.275, -17.149], [-1.412, 5.623, -17.129], [2.738, 7.06, -17.128], [0.123, 1.046, -16.04], [-4.019, 6.644, -16.023], [0.055, 8.009, -15.962], [-4.778, 8.886, -15.478], [-0.696, 10.255, -15.403], [-0.593, 3.197, -15.371], [0.785, 5.577, -14.057], [-3.22, 4.267, -14.077], [-3.37, 11.488, -13.923], [-6.142, 6.673, -13.832], [-2.292, 8.027, -13.543], [1.633, 9.17, -13.443], [-4.928, 9.301, -13.275], [-0.846, 10.565, -13.176], [-0.661, 3.224, -13.08], [0.178, 1.378, -12.097], [-4.015, 6.036, -11.928], [0.079, 7.048, -11.829], [-4.325, 3.476, -10.806], [-1.994, 1.659, -10.444], [2.026, 6.287, -10.374], [-3.281, 10.423, -10.393], [-6.198, 6.245, -10.404], [-1.941, 6.346, -10.374], [-2.027, 4.116, -9.013], [2.034, 4.144, -8.953], [-6.276, 4.132, -8.896], [-2.152, 8.473, -8.951], [2.161, 8.207, -8.659], [-0.059, 8.399, -7.406], [-4.102, 4.19, -7.401], [-4.196, 8.326, -7.428], [0.057, -0.018, -7.251], [-0.029, 4.18, -7.412], [-4.171, 2.116, -5.915], [-4.176, 6.262, -5.93], [-4.166, 10.375, -5.885], [0.012, 2.12, -5.897], [-0.022, 6.279, -5.941], [2.087, 6.262, -4.428], [-2.087, 2.087, -4.428], [-2.087, 6.262, -4.428], [-2.087, 10.436, -4.428], [-6.262, 6.262, -4.428], [2.087, 8.349, -2.952], [-2.087, 4.174, -2.952], [-2.087, 8.349, -2.952], [-6.262, 4.174, -2.952], [2.087, 4.174, -2.952], [-4.174, 8.349, -1.476], [0.0, 0.0, -1.476], [0.0, 4.174, -1.476], [0.0, 8.349, -1.476], [-4.174, 4.174, -1.476], [-4.174, 10.436, 0.0], [0.0, 2.087, 0.0], [0.0, 6.262, 0.0], [-4.174, 2.087, 0.0], [-4.174, 6.262, 0.0], [-2.087, 6.262, 1.476], [-2.087, 10.436, 1.476], [-6.262, 6.262, 1.476], [2.087, 6.262, 1.476], [-2.087, 2.087, 1.476], [-2.087, 8.349, 2.952], [-6.262, 4.174, 2.952], [2.087, 4.174, 2.952], [2.087, 8.349, 2.952], [-2.087, 4.174, 2.952], [0.0, 4.174, 4.428], [0.0, 8.349, 4.428], [-4.174, 4.174, 4.428], [-4.174, 8.349, 4.428], [0.0, 0.0, 4.428], [0.01, 6.265, 5.952], [-4.211, 2.08, 5.951], [-4.2, 6.255, 5.902], [-4.23, 10.452, 5.884], [0.085, 2.081, 5.913], [-6.216, 6.228, 7.471], [2.103, 6.289, 7.441], [-2.007, 2.066, 7.279], [-2.129, 6.282, 7.37], [-2.224, 10.418, 7.363], [-6.052, 8.37, 8.88], [-2.266, 4.136, 8.836], [-2.091, 8.347, 8.976], [2.042, 8.405, 8.985], [-6.304, 4.116, 9.04], [-0.027, 10.381, 9.632], [-0.001, 4.286, 9.985], [-0.057, 7.122, 10.298], [-4.281, 5.357, 10.396], [-0.09, 0.321, 10.547], [-4.101, 8.277, 10.736], [0.151, 2.555, 11.782], [-0.153, 10.275, 12.355], [3.183, 7.03, 12.638], [-0.953, 5.847, 12.774], [-5.069, 3.95, 12.786], [1.654, 4.616, 13.308], [-2.135, 3.247, 13.462], [-2.65, 10.0, 13.491], [-3.567, 6.432, 13.544], [0.665, 8.01, 13.68], [-7.623, 5.0, 13.735], [3.279, 6.987, 14.967], [-0.872, 5.642, 15.04], [-4.975, 4.16, 15.097], [-5.765, 6.393, 15.65], [-1.645, 7.794, 15.723], [-1.578, 0.837, 15.74], [-0.062, 10.142, 16.791], [-4.273, 8.775, 16.773], [-0.064, 3.211, 16.787], [-3.112, 5.403, 17.021], [1.039, 6.806, 17.003], [-7.296, 3.994, 17.013], [-1.585, 0.808, 18.163], [-5.767, 6.384, 18.11], [-1.619, 7.784, 18.155], [-2.324, 3.02, 18.88], [1.842, 4.423, 18.849], [-2.335, 9.984, 18.879], [3.381, 6.765, 20.016], [-4.962, 3.979, 20.014], [-0.805, 5.374, 20.026], [-3.86, 7.581, 20.173], [0.319, 8.968, 20.175], [0.333, 2.02, 20.168], [-2.316, 2.966, 21.321], [1.854, 4.372, 21.289], [-2.31, 9.92, 21.315], [-3.056, 5.17, 22.094], [1.122, 6.573, 22.045], [-7.202, 3.777, 22.055], [2.672, 8.926, 23.158], [-5.696, 6.159, 23.154], [-1.534, 7.515, 23.228]]}, "structure_relaxed_in_r2scan": {"lattice_angstrom": [[4.174, 8.349, 0.0], [-8.349, 4.174, 0.0], [-3.156, -2.848, 40.505]], "species": ["Ca", "Ca", "Ca", "Si", "Si", "Si", "Si", "Si", "Si", "Ca", "Ca", "Ca", "Ca", "Ca", "Ca", "P", "P", "P", "P", "P", "P", "Ca", "In", "In", "In", "In", "In", "P", "P", "P", "P", "P", "In", "In", "In", "In", "In", "P", "P", "P", "P", "P", "In", "In", "In", "In", "In", "P", "P", "P", "P", "P", "In", "In", "In", "In", "In", "P", "P", "P", "P", "P", "In", "In", "In", "In", "In", "P", "P", "P", "P", "P", "In", "In", "In", "In", "In", "P", "P", "P", "P", "P", "In", "In", "In", "In", "In", "P", "P", "P", "P", "P", "Ca", "In", "In", "In", "In", "In", "P", "P", "P", "P", "P", "Ca", "Ca", "Ca", "Ca", "Ca", "Ca", "Si", "Si", "Si", "Si", "Si", "Si", "Ca", "Ca", "Ca", "Ca", "Ca", "Ca", "Si", "Si", "Si", "Si", "Si", "Si", "Ca", "Ca", "Ca", "Ca", "Ca", "Ca", "Si", "Si", "Si", "Si", "Si", "Si", "Ca", "Ca", "Ca"], "cartesian_positions_angstrom": [[-5.599, 4.26, -17.139], [-1.407, 5.617, -17.128], [2.738, 7.046, -17.111], [0.119, 1.042, -16.034], [-4.022, 6.625, -16.008], [0.058, 7.996, -15.946], [-4.788, 8.876, -15.489], [-0.686, 10.249, -15.416], [-0.581, 3.203, -15.381], [0.781, 5.596, -14.039], [-3.224, 4.296, -14.062], [-3.418, 11.523, -13.888], [-6.132, 6.689, -13.821], [-2.297, 8.049, -13.513], [1.608, 9.237, -13.436], [-4.941, 9.314, -13.282], [-0.888, 10.622, -13.204], [-0.651, 3.245, -13.089], [0.174, 1.41, -12.102], [-4.017, 6.064, -11.92], [0.068, 7.089, -11.825], [-4.313, 3.489, -10.819], [-2.029, 1.636, -10.457], [2.027, 6.293, -10.389], [-3.289, 10.398, -10.406], [-6.214, 6.241, -10.406], [-1.942, 6.328, -10.366], [-2.042, 4.115, -8.987], [2.029, 4.146, -8.951], [-6.271, 4.115, -8.908], [-2.147, 8.462, -8.945], [2.161, 8.2, -8.651], [-0.057, 8.39, -7.41], [-4.111, 4.192, -7.404], [-4.194, 8.323, -7.435], [0.068, -0.019, -7.268], [-0.037, 4.177, -7.414], [-4.173, 2.112, -5.905], [-4.181, 6.264, -5.916], [-4.161, 10.375, -5.877], [0.009, 2.113, -5.888], [-0.016, 6.273, -5.923], [2.087, 6.262, -4.428], [-2.087, 2.087, -4.428], [-2.087, 6.262, -4.428], [-2.087, 10.436, -4.428], [-6.262, 6.262, -4.428], [2.087, 8.349, -2.952], [-2.087, 4.174, -2.952], [-2.087, 8.349, -2.952], [-6.262, 4.174, -2.952], [2.087, 4.174, -2.952], [-4.174, 8.349, -1.476], [0.0, 0.0, -1.476], [0.0, 4.174, -1.476], [0.0, 8.349, -1.476], [-4.174, 4.174, -1.476], [-4.174, 10.436, 0.0], [0.0, 2.087, 0.0], [0.0, 6.262, 0.0], [-4.174, 2.087, 0.0], [-4.174, 6.262, 0.0], [-2.087, 6.262, 1.476], [-2.087, 10.436, 1.476], [-6.262, 6.262, 1.476], [2.087, 6.262, 1.476], [-2.087, 2.087, 1.476], [-2.087, 8.349, 2.952], [-6.262, 4.174, 2.952], [2.087, 4.174, 2.952], [2.087, 8.349, 2.952], [-2.087, 4.174, 2.952], [0.0, 4.174, 4.428], [0.0, 8.349, 4.428], [-4.174, 4.174, 4.428], [-4.174, 8.349, 4.428], [0.0, 0.0, 4.428], [0.007, 6.262, 5.944], [-4.218, 2.078, 5.936], [-4.192, 6.256, 5.892], [-4.239, 10.45, 5.87], [0.087, 2.084, 5.893], [-6.22, 6.232, 7.466], [2.104, 6.281, 7.453], [-2.003, 2.066, 7.272], [-2.125, 6.291, 7.383], [-2.236, 10.409, 7.36], [-6.072, 8.354, 8.884], [-2.28, 4.139, 8.825], [-2.096, 8.344, 8.966], [2.053, 8.402, 8.954], [-6.3, 4.125, 9.02], [-0.018, 10.371, 9.606], [-0.024, 4.341, 10.008], [-0.042, 7.184, 10.377], [-4.284, 5.311, 10.387], [-0.095, 0.333, 10.539], [-4.106, 8.208, 10.731], [0.166, 2.566, 11.784], [-0.148, 10.255, 12.326], [3.184, 7.041, 12.638], [-0.925, 5.829, 12.799], [-5.038, 3.95, 12.792], [1.678, 4.62, 13.273], [-2.132, 3.227, 13.447], [-2.654, 9.996, 13.463], [-3.543, 6.421, 13.535], [0.656, 8.009, 13.68], [-7.607, 4.996, 13.711], [3.277, 6.981, 14.957], [-0.891, 5.62, 15.071], [-4.978, 4.178, 15.11], [-5.76, 6.4, 15.648], [-1.642, 7.785, 15.729], [-1.576, 0.83, 15.734], [-0.067, 10.148, 16.789], [-4.272, 8.786, 16.775], [-0.073, 3.216, 16.792], [-3.111, 5.399, 17.042], [1.04, 6.803, 17.006], [-7.299, 3.989, 17.015], [-1.589, 0.805, 18.163], [-5.772, 6.389, 18.105], [-1.623, 7.785, 18.157], [-2.329, 3.017, 18.883], [1.835, 4.424, 18.856], [-2.34, 9.982, 18.879], [3.375, 6.781, 20.01], [-4.971, 3.996, 20.007], [-0.81, 5.387, 20.018], [-3.858, 7.578, 20.181], [0.318, 8.963, 20.177], [0.332, 2.016, 20.174], [-2.322, 2.981, 21.312], [1.851, 4.381, 21.282], [-2.315, 9.941, 21.307], [-3.065, 5.177, 22.094], [1.114, 6.575, 22.042], [-7.21, 3.785, 22.062], [2.67, 8.936, 23.149], [-5.697, 6.171, 23.154], [-1.541, 7.526, 23.226]]}}], "notes_on_the_results": {"notes": ["in cells 1, 2 and 3 the two interfaces together are rich in the semiconductor's anions, as the search could choose among a face's endings and add atoms; a real contact with fewer to draw on could have another barrier", "the chemical potentials given are in the middle of the range that the two crystals allow; the search could add or remove atoms at those, as if from a reservoir, and the interface energy includes what that gained; had the two crystals been their only source, with pure elements left over, the same cells would give about 0.2 J/m², or less if those elements reacted in turn", "at electron barriers under 0.09 eV the Fermi level is inside r²SCAN's own conduction band, whose electrons may hold the barrier up", "in all of its cells the two crystals have mixed, so the interface isn't abrupt: the barrier there is that of the mixed layer found, and not of the contact's own crystal and face, and the interface energy includes the heat of that reaction, as far as this thin cell and short search let it go"]}, "run_times": ["structure search with the learned potential PET-MAD, 3 runs (112 to 142 atoms): 707 to 765 s each on 16 vCPUs (AMD EPYC).", "r²SCAN relaxation in our DFT code, 3 runs (112 to 142 atoms): 77 to 501 s each on 16 vCPUs (AMD EPYC, Intel Xeon).", "r²SCAN single point in our DFT code (112 atoms): 166 s on 16 vCPUs (AMD EPYC).", "r²SCAN single point in our DFT code, 2 runs (115 to 142 atoms): 72 to 239 s each on 16 vCPUs (AMD EPYC)."]}